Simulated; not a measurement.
{"formula": "MoNi15Zn4", "space_group": "P4/mmm", "property": "magnetic ground state among collinear orders", "method": {"name": "r²SCAN", "program": "dft", "known_error": "On metals of V to Ni other than oxides and halides in our tests, it told rightly whether a magnet has a net moment or is an antiferromagnet in 82 of 96, made strong magnets' net moments 14% too large on average, and gave moments to 13 of 22 that have no magnetic order. Its competing phases and elements may have used any of our builds. Put on one zero, their energies agreed within 0.13 meV per atom in nine of ten, but about one magnetic run in fifty ended in another state."}, "notes": ["The moments are spins alone, and a site's is that within a sphere whose radius is about 0.4 of its atom's shortest bond.", "A label such as Ni2 counts that element's sites, in the structure's order.", "Plain r²SCAN's moments in the antiferromagnetic metals that we tested were about right where the measured ones are large, but 1 to 2 μB too high where those are about 2 μB or less. Plain r²SCAN also gives moments, small or large, to many metals that have no magnetic order."], "caution": "Some of these results are doubtful; see the notes after them.", "values": {"magnetic_order": "antiferromagnetic", "kind_of_order_is_decided_in_this_method": false, "net_moment_μB_per_formula_unit": 0.0, "site_moments_μB": {"Ni2": [0.52, -0.52], "Ni3": [0.47, -0.47], "Ni4": [0.52, -0.52], "Ni5": [0.14, -0.14], "Ni6": [0.53, -0.53]}, "list_of_orders": [{"order": "parallel spins", "energy_meV_per_magnetic_atom": 0}, {"order": "the ground state's order (spins opposed in none of the Ni4–Ni6 pairs at 2.49 Å, none of the Ni3–Ni4 pairs at 3.52 Å, none of the Ni4–Ni4 pairs at 3.52 Å and 1/5 of the Ni3–Ni3 pairs at 7.10 Å)", "energy_meV_per_magnetic_atom": 0.1}, {"order": "spins opposed in none of the Ni4–Ni6 pairs at 2.49 Å, none of the Ni3–Ni4 pairs at 3.52 Å, all of the Ni4–Ni4 pairs at 3.52 Å and 1/5 of the Ni3–Ni3 pairs at 7.10 Å (0.5 μB on only 4/5 of the Ni)", "energy_meV_per_magnetic_atom": 12.0}]}, "structure": {"cell": {"a": 3.549, "c": 17.656}, "sites": [["Mo", "1a", 0, 0, 0], ["Ni", "1c", 0.5, 0.5, 0], ["Ni", "2e", 0, 0.5, 0.5], ["Ni", "2h", 0.5, 0.5, 0.2012], ["Ni", "2h", 0.5, 0.5, 0.4004], ["Ni", "4i", 0, 0.5, 0.1004], ["Ni", "4i", 0, 0.5, 0.3011], ["Zn", "2g", 0, 0, 0.2027], ["Zn", "2g", 0, 0, 0.4007]], "relaxed_in": "r²SCAN", "starting_structure": "a calculated one from the Alexandria database"}, "ground_state": {"method": "r²SCAN", "program": "dft", "energy_above_hull_meV_per_atom": 13}, "notes_on_the_results": {"notes": ["By their coarse meshes of k-points, the list's energies can be several meV off.", "The magnetic order is undecided, since the lowest states are too close to rank with confidence. One of them has a net moment of 4.8 μB per formula unit, and the values are for another. Spins are parallel out to 7.03 Å, and opposed in 1/5 of the Ni3–Ni3 pairs at 7.10 Å and in none of the Ni6–Ni6 pairs at 7.46 Å.", "This is the lowest state found from 42 collinear starts. The list's distances and energies, per magnetic atom, are from rougher runs with fewer k-points, on the structure relaxed from parallel spins. With the full k-points, and relaxed only where that promised a gain, this state lies 0.3 meV per magnetic atom below parallel spins. Relaxing this order promised next to no gain, so its structure is the one to which the parallel start relaxed. The list leaves out further states, from +43 up. The atoms that count as magnetic here are 2/3 of the Ni."]}}